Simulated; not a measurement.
{"material": "amorphous Ga₀.₅Si₀.₅O₁.₀₇N₀.₄₆ on 4H-SiC", "family": "amorphous insulators on GaN and silicon carbide", "design": {"channel": "4H-SiC", "host": "Si", "guest": "Ga", "share": 0.5, "nitrogen": 0.3}, "what": "one periodic stack of amorphous Ga₀.₅Si₀.₅O₁.₀₇N₀.₄₆ and 4H-SiC(0001), with two interfaces", "formula": "Ga24C120H24N26O57Si144", "method": "Quenched from the melt with the learned potential PET-MAD, and partly relaxed in r²SCAN with the channel's inner planes held. The barriers use this stack's line-up, HSE06 edges for the channel, and dielectric-dependent PBE0 edges for the vibrating glass. The channel is two mirrored halves, whose backs are capped with hydrogen and face each other across a gap.", "check_against_measurements": {"summary": "Barriers for holes were compared with 18 photoemission values from three groups, mostly of simple oxides on GaN. A change of insulator within one group's values was 0.63 eV off, against 1.03 eV for predicting no change, but among the metal oxides alone it was hardly better than predicting no change. Barriers for electrons failed the same check (1.6 eV off, no better than no change), and oxynitrides, the interface's own dipole and the other properties are unchecked.", "properties": {"barrier for holes": {"bar": "missed, with an error in a change of 0.63 eV, where 0.5 was allowed and predicting no change gives 1.03", "least_change_taken_as_resolved": "0.65 eV"}}, "failed": {"barrier for electrons": "an error in a change of 1.63 eV, against a bar of 0.50 and 1.60 for predicting no change"}}, "known_limit": "Against 12 measured cases on GaN and SiC, ten of this method's conduction edges were within about 0.8 eV, as often high as low. MgO's was about 3 eV too low, and that of an oxide of Al and Ti 1.5 eV too high. So a change in the barrier for electrons between insulators was no better than predicting none.", "caveats": ["By our own rule, a cell is partly crystallised if its cations' strongest Bragg peak is over half a perfect crystal's. Glassy ones have 0.15 to 0.4 of it, and some lie between.", "The hybrid's gaps of these glasses can miss those of real films by about 2 eV either way. Silica's is 9.9 eV against a measured 8.9 (Afanas'ev and Stesmans, 2000), and MgO's barriers on GaN are 2.3 eV for holes and 0.1 for electrons, against a measured 1.2 and 2.8 (Supardan and colleagues, 2019)."], "against_photoemission": "This very pair wasn't compared. In the check's SiO₂ on 4H-SiC, the insulator's conduction edge over the channel's valence edge is 0.13 eV above one group's measured value, and the barrier for holes is 0.88 eV above one group's measured value. Nitrogen moves the valence edge, and this design may miss by another amount.", "quench_ps": 13.8, "partly_crystallised": false, "strongest_bragg_peak_of_the_cations": 0.183, "barriers_ev": {"electrons": 0.644, "holes": 1.511}, "r2scan_gap_at_one_k_point_ev": 2.17, "largest_force_left_ev_angstrom": 0.116, "structure_from_learned_potential": {"lattice_angstrom": [[9.228, 5.328, 0.0], [-9.228, 5.328, 0.0], [0.0, 0.0, 46.783]], "sites_fractional": [["Si", 0.9999, 0.4975, 0.5858], ["Si", 0.1682, 0.8413, 0.5863], ["Si", 0.0024, 0.0004, 0.5845], ["Si", 0.1688, 0.3302, 0.5864], ["Si", 0.3342, 0.666, 0.5862], ["Si", 0.3412, 0.1757, 0.5842], ["Si", 0.5052, 0.5044, 0.5833], ["Si", 0.6673, 0.8322, 0.5849], ["Si", 0.5005, 0.999, 0.5861], ["Si", 0.6733, 0.3345, 0.5861], ["Si", 0.8377, 0.6696, 0.5832], ["Si", 0.834, 0.163, 0.5906], ["C", 0.1666, 0.6696, 0.5743], ["C", 0.3356, 0.0039, 0.5726], ["C", 0.1695, 0.1674, 0.5718], ["C", 0.3336, 0.4995, 0.5724], ["C", 0.4991, 0.8321, 0.572], ["C", 0.5085, 0.3381, 0.5716], ["C", 0.6703, 0.6692, 0.5704], ["C", 0.8354, 0.0024, 0.5737], ["C", 0.6707, 0.1658, 0.574], ["C", 0.8375, 0.5004, 0.5715], ["C", 0.004, 0.8365, 0.5713], ["C", 0.0003, 0.3301, 0.5739], ["Si", 0.1663, 0.6673, 0.5325], ["Si", 0.3335, 0.0005, 0.532], ["Si", 0.167, 0.167, 0.5317], ["Si", 0.3331, 0.5, 0.532], ["Si", 0.4995, 0.8328, 0.532], ["Si", 0.502, 0.3341, 0.5315], ["Si", 0.667, 0.6671, 0.5311], ["Si", 0.8335, 0.0015, 0.5325], ["Si", 0.6681, 0.1665, 0.5329], ["Si", 0.834, 0.4995, 0.5316], ["Si", 0.001, 0.834, 0.5313], ["Si", 0.9991, 0.3319, 0.5328], ["C", 0.1667, 0.5, 0.5186], ["C", 0.3333, 0.8333, 0.5186], ["C", 0.1667, 1.0, 0.5186], ["C", 0.3333, 0.3333, 0.5186], ["C", 0.5, 0.6667, 0.5186], ["C", 0.5, 0.1667, 0.5186], ["C", 0.6667, 0.5, 0.5186], ["C", 0.8333, 0.8333, 0.5186], ["C", 0.6667, 1.0, 0.5186], ["C", 0.8333, 0.3333, 0.5186], ["C", 0.0, 0.6667, 0.5186], ["C", 0.0, 0.1667, 0.5186], ["Si", 0.1667, 0.5, 0.4781], ["Si", 0.3333, 0.8333, 0.4781], ["Si", 0.1667, 1.0, 0.4781], ["Si", 0.3333, 0.3333, 0.4781], ["Si", 0.5, 0.6667, 0.4781], ["Si", 0.5, 0.1667, 0.4781], ["Si", 0.6667, 0.5, 0.4781], ["Si", 0.8333, 0.8333, 0.4781], ["Si", 0.6667, 1.0, 0.4781], ["Si", 0.8333, 0.3333, 0.4781], ["Si", 0.0, 0.6667, 0.4781], ["Si", 0.0, 0.1667, 0.4781], ["C", 0.1667, 0.6667, 0.4647], ["C", 0.3333, 0.0, 0.4647], ["C", 0.1667, 0.1667, 0.4647], ["C", 0.3333, 0.5, 0.4647], ["C", 0.5, 0.8333, 0.4647], ["C", 0.5, 0.3333, 0.4647], ["C", 0.6667, 0.6667, 0.4647], ["C", 0.8333, 0.0, 0.4647], ["C", 0.6667, 0.1667, 0.4647], ["C", 0.8333, 0.5, 0.4647], ["C", 0.0, 0.8333, 0.4647], ["C", 0.0, 0.3333, 0.4647], ["Si", 0.1667, 0.6667, 0.4243], ["Si", 0.3333, 0.0, 0.4243], ["Si", 0.1667, 0.1667, 0.4243], ["Si", 0.3333, 0.5, 0.4243], ["Si", 0.5, 0.8333, 0.4243], ["Si", 0.5, 0.3333, 0.4243], ["Si", 0.6667, 0.6667, 0.4243], ["Si", 0.8333, 0.0, 0.4243], ["Si", 0.6667, 0.1667, 0.4243], ["Si", 0.8333, 0.5, 0.4243], ["Si", 0.0, 0.8333, 0.4243], ["Si", 0.0, 0.3333, 0.4243], ["C", 1.0, 0.5, 0.411], ["C", 0.1667, 0.8333, 0.411], ["C", 0.0, 0.0, 0.411], ["C", 0.1667, 0.3333, 0.411], ["C", 0.3333, 0.6667, 0.411], ["C", 0.3333, 0.1667, 0.411], ["C", 0.5, 0.5, 0.411], ["C", 0.6667, 0.8333, 0.411], ["C", 0.5, 1.0, 0.411], ["C", 0.6667, 0.3333, 0.411], ["C", 0.8333, 0.6667, 0.411], ["C", 0.8333, 0.1667, 0.411], ["Si", 1.0, 0.5, 0.3705], ["Si", 0.1667, 0.8333, 0.3705], ["Si", 0.0, 0.0, 0.3705], ["Si", 0.1667, 0.3333, 0.3705], ["Si", 0.3333, 0.6667, 0.3705], ["Si", 0.3333, 0.1667, 0.3705], ["Si", 0.5, 0.5, 0.3705], ["Si", 0.6667, 0.8333, 0.3705], ["Si", 0.5, 1.0, 0.3705], ["Si", 0.6667, 0.3333, 0.3705], ["Si", 0.8333, 0.6667, 0.3705], ["Si", 0.8333, 0.1667, 0.3705], ["C", 0.1667, 0.6667, 0.357], ["C", 0.3333, 0.0, 0.357], ["C", 0.1667, 0.1667, 0.357], ["C", 0.3333, 0.5, 0.357], ["C", 0.5, 0.8333, 0.357], ["C", 0.5, 0.3333, 0.357], ["C", 0.6667, 0.6667, 0.357], ["C", 0.8333, 0.0, 0.357], ["C", 0.6667, 0.1667, 0.357], ["C", 0.8333, 0.5, 0.357], ["C", 0.0, 0.8333, 0.357], ["C", 0.0, 0.3333, 0.357], ["H", 0.1667, 0.6667, 0.3341], ["H", 0.3333, 0.0, 0.3341], ["H", 0.1667, 0.1667, 0.3341], ["H", 0.3333, 0.5, 0.3341], ["H", 0.5, 0.8333, 0.3341], ["H", 0.5, 0.3333, 0.3341], ["H", 0.6667, 0.6667, 0.3341], ["H", 0.8333, 0.0, 0.3341], ["H", 0.6667, 0.1667, 0.3341], ["H", 0.8333, 0.5, 0.3341], ["H", 0.0, 0.8333, 0.3341], ["H", 0.0, 0.3333, 0.3341], ["Si", 0.9947, 0.5001, 0.999], ["Si", 0.1646, 0.8368, 0.999], ["Si", 0.9998, 0.0063, 0.0009], ["Si", 0.1675, 0.3386, 0.9998], ["Si", 0.3321, 0.671, 0.9984], ["Si", 0.3317, 0.1689, 0.0013], ["Si", 0.5003, 0.5055, 0.9992], ["Si", 0.6655, 0.837, 0.9999], ["Si", 0.4939, 0.0026, 0.0005], ["Si", 0.6662, 0.3372, 0.0005], ["Si", 0.8319, 0.6718, 0.9993], ["Si", 0.8309, 0.1718, 0.0002], ["C", 0.1624, 0.6668, 0.0116], ["C", 0.3297, 0.0011, 0.0146], ["C", 0.1661, 0.1712, 0.0138], ["C", 0.3328, 0.5054, 0.0131], ["C", 0.4974, 0.8365, 0.0128], ["C", 0.4998, 0.3369, 0.0129], ["C", 0.6662, 0.6702, 0.0137], ["C", 0.8327, 0.0058, 0.0135], ["C", 0.6638, 0.1682, 0.0131], ["C", 0.8328, 0.5042, 0.0131], ["C", 0.9996, 0.8381, 0.0131], ["C", 0.9978, 0.3365, 0.0131], ["Si", 0.1657, 0.6662, 0.0531], ["Si", 0.3324, 0.9997, 0.0542], ["Si", 0.1665, 0.1673, 0.054], ["Si", 0.3335, 0.5014, 0.0534], ["Si", 0.4992, 0.8333, 0.0535], ["Si", 0.5002, 0.3343, 0.0537], ["Si", 0.6665, 0.6671, 0.0536], ["Si", 0.8332, 0.0012, 0.0539], ["Si", 0.6662, 0.1665, 0.0539], ["Si", 0.8336, 0.5011, 0.0537], ["Si", 0.0001, 0.8343, 0.0536], ["Si", 0.9998, 0.3341, 0.0537], ["C", 0.1667, 0.5, 0.0672], ["C", 0.3333, 0.8333, 0.0672], ["C", 0.1667, 1.0, 0.0672], ["C", 0.3333, 0.3333, 0.0672], ["C", 0.5, 0.6667, 0.0672], ["C", 0.5, 0.1667, 0.0672], ["C", 0.6667, 0.5, 0.0672], ["C", 0.8333, 0.8333, 0.0672], ["C", 0.6667, 1.0, 0.0672], ["C", 0.8333, 0.3333, 0.0672], ["C", 0.0, 0.6667, 0.0672], ["C", 0.0, 0.1667, 0.0672], ["Si", 0.1667, 0.5, 0.1076], ["Si", 0.3333, 0.8333, 0.1076], ["Si", 0.1667, 1.0, 0.1076], ["Si", 0.3333, 0.3333, 0.1076], ["Si", 0.5, 0.6667, 0.1076], ["Si", 0.5, 0.1667, 0.1076], ["Si", 0.6667, 0.5, 0.1076], ["Si", 0.8333, 0.8333, 0.1076], ["Si", 0.6667, 1.0, 0.1076], ["Si", 0.8333, 0.3333, 0.1076], ["Si", 0.0, 0.6667, 0.1076], ["Si", 0.0, 0.1667, 0.1076], ["C", 0.1667, 0.6667, 0.1211], ["C", 0.3333, 0.0, 0.1211], ["C", 0.1667, 0.1667, 0.1211], ["C", 0.3333, 0.5, 0.1211], ["C", 0.5, 0.8333, 0.1211], ["C", 0.5, 0.3333, 0.1211], ["C", 0.6667, 0.6667, 0.1211], ["C", 0.8333, 0.0, 0.1211], ["C", 0.6667, 0.1667, 0.1211], ["C", 0.8333, 0.5, 0.1211], ["C", 0.0, 0.8333, 0.1211], ["C", 0.0, 0.3333, 0.1211], ["Si", 0.1667, 0.6667, 0.1615], ["Si", 0.3333, 0.0, 0.1615], ["Si", 0.1667, 0.1667, 0.1615], ["Si", 0.3333, 0.5, 0.1615], ["Si", 0.5, 0.8333, 0.1615], ["Si", 0.5, 0.3333, 0.1615], ["Si", 0.6667, 0.6667, 0.1615], ["Si", 0.8333, 0.0, 0.1615], ["Si", 0.6667, 0.1667, 0.1615], ["Si", 0.8333, 0.5, 0.1615], ["Si", 0.0, 0.8333, 0.1615], ["Si", 0.0, 0.3333, 0.1615], ["C", 1.0, 0.5, 0.1748], ["C", 0.1667, 0.8333, 0.1748], ["C", 0.0, 0.0, 0.1748], ["C", 0.1667, 0.3333, 0.1748], ["C", 0.3333, 0.6667, 0.1748], ["C", 0.3333, 0.1667, 0.1748], ["C", 0.5, 0.5, 0.1748], ["C", 0.6667, 0.8333, 0.1748], ["C", 0.5, 1.0, 0.1748], ["C", 0.6667, 0.3333, 0.1748], ["C", 0.8333, 0.6667, 0.1748], ["C", 0.8333, 0.1667, 0.1748], ["Si", 1.0, 0.5, 0.2153], ["Si", 0.1667, 0.8333, 0.2153], ["Si", 0.0, 0.0, 0.2153], ["Si", 0.1667, 0.3333, 0.2153], ["Si", 0.3333, 0.6667, 0.2153], ["Si", 0.3333, 0.1667, 0.2153], ["Si", 0.5, 0.5, 0.2153], ["Si", 0.6667, 0.8333, 0.2153], ["Si", 0.5, 1.0, 0.2153], ["Si", 0.6667, 0.3333, 0.2153], ["Si", 0.8333, 0.6667, 0.2153], ["Si", 0.8333, 0.1667, 0.2153], ["C", 0.1667, 0.6667, 0.2288], ["C", 0.3333, 0.0, 0.2288], ["C", 0.1667, 0.1667, 0.2288], ["C", 0.3333, 0.5, 0.2288], ["C", 0.5, 0.8333, 0.2288], ["C", 0.5, 0.3333, 0.2288], ["C", 0.6667, 0.6667, 0.2288], ["C", 0.8333, 0.0, 0.2288], ["C", 0.6667, 0.1667, 0.2288], ["C", 0.8333, 0.5, 0.2288], ["C", 0.0, 0.8333, 0.2288], ["C", 0.0, 0.3333, 0.2288], ["H", 0.1667, 0.6667, 0.2516], ["H", 0.3333, 0.0, 0.2516], ["H", 0.1667, 0.1667, 0.2516], ["H", 0.3333, 0.5, 0.2516], ["H", 0.5, 0.8333, 0.2516], ["H", 0.5, 0.3333, 0.2516], ["H", 0.6667, 0.6667, 0.2516], ["H", 0.8333, 0.0, 0.2516], ["H", 0.6667, 0.1667, 0.2516], ["H", 0.8333, 0.5, 0.2516], ["H", 0.0, 0.8333, 0.2516], ["H", 0.0, 0.3333, 0.2516], ["N", 0.0147, 0.7306, 0.7589], ["O", 0.2014, 0.0917, 0.659], ["Ga", 0.3766, 0.8394, 0.6432], ["O", 0.1475, 0.5022, 0.6788], ["Ga", 0.4503, 0.6816, 0.8367], ["Ga", 0.6736, 0.111, 0.895], ["Si", 0.3242, 0.0109, 0.9506], ["O", 0.8421, 0.2015, 0.9634], ["O", 0.3258, 0.8673, 0.7682], ["O", 0.4883, 0.9917, 0.6203], ["Ga", 0.1744, 0.486, 0.6408], ["Si", 0.1665, 0.7203, 0.7691], ["N", 0.5257, 0.8853, 0.8329], ["Ga", 0.2193, 0.5335, 0.8865], ["Si", 0.4997, 0.9395, 0.7564], ["O", 0.6511, 0.6637, 0.9001], ["Ga", 0.9709, 0.7585, 0.7972], ["Si", 0.0566, 0.6947, 0.877], ["N", 0.9931, 0.3858, 0.8051], ["Ga", 0.8254, 0.8329, 0.9481], ["N", 0.7425, 0.4826, 0.7295], ["Si", 0.2687, 0.2577, 0.641], ["Si", 0.4986, 0.5165, 0.8948], ["N", 0.3538, 0.5147, 0.9082], ["Si", 0.4916, 0.3728, 0.8442], ["Si", 0.5802, 0.4703, 0.7402], ["O", 0.5377, 0.1074, 0.7576], ["N", 0.3398, 0.2183, 0.8555], ["N", 0.8876, 0.6412, 0.8899], ["Ga", 0.3976, 0.0906, 0.7817], ["Ga", 0.7101, 0.3516, 0.6992], ["O", 0.989, 0.0128, 0.9653], ["O", 0.6239, 0.5866, 0.7651], ["O", 0.1709, 0.2544, 0.7379], ["O", 0.3582, 0.384, 0.6654], ["O", 0.0883, 0.3646, 0.8714], ["O", 0.5034, 0.5122, 0.7142], ["Si", 0.9047, 0.6525, 0.7288], ["Ga", 0.5224, 0.8414, 0.9441], ["O", 0.8988, 0.8811, 0.9129], ["O", 0.994, 0.4728, 0.6225], ["O", 0.9741, 0.8185, 0.664], ["Ga", 0.2227, 0.0279, 0.8424], ["N", 0.833, 0.174, 0.6296], ["Ga", 0.3787, 0.9099, 0.8952], ["O", 0.6557, 0.1646, 0.8176], ["O", 0.8243, 0.8253, 0.8581], ["O", 0.3789, 0.9513, 0.6755], ["N", 0.5307, 0.2985, 0.6836], ["O", 0.8442, 0.6737, 0.6175], ["N", 0.8598, 0.3929, 0.6737], ["N", 0.6732, 0.848, 0.964], ["O", 0.9911, 0.1739, 0.6772], ["O", 0.6648, 0.829, 0.6191], ["O", 0.4744, 0.5116, 0.8592], ["Si", 0.0843, 0.9344, 0.6416], ["Si", 0.6478, 0.8877, 0.8081], ["Ga", 0.1698, 0.6846, 0.9428], ["N", 0.7747, 0.3075, 0.9127], ["Si", 0.8291, 0.0801, 0.6632], ["O", 0.1218, 0.6908, 0.8045], ["Si", 0.0068, 0.4769, 0.6968], ["O", 0.6877, 0.3372, 0.9657], ["Ga", 0.5355, 0.931, 0.6914], ["O", 0.1675, 0.8648, 0.6226], ["O", 0.1609, 0.8597, 0.8647], ["O", 0.8375, 0.6838, 0.9649], ["O", 0.6447, 0.3932, 0.8557], ["N", 0.9671, 0.3574, 0.7262], ["O", 0.4798, 0.7764, 0.6677], ["Ga", 0.045, 0.2479, 0.7122], ["O", 0.4737, 0.0023, 0.9649], ["O", 0.5311, 0.3854, 0.9045], ["Si", 0.8345, 0.3369, 0.6389], ["N", 0.6982, 0.3526, 0.6229], ["N", 0.549, 0.9145, 0.9082], ["N", 0.5926, 0.7077, 0.8112], ["O", 0.0107, 0.9965, 0.6197], ["Ga", 0.6927, 0.5188, 0.6347], ["O", 0.4929, 0.5047, 0.9648], ["Si", 0.9188, 0.9636, 0.8375], ["N", 0.3288, 0.658, 0.6236], ["Si", 0.5222, 0.0423, 0.8364], ["O", 0.9597, 0.1575, 0.911], ["N", 0.1681, 0.3398, 0.9636], ["O", 0.5142, 0.4202, 0.8105], ["Si", 0.0945, 0.5453, 0.825], ["N", 0.6573, 0.6101, 0.6668], ["O", 0.354, 0.2094, 0.6186], ["Ga", 0.0206, 0.1824, 0.9465], ["O", 0.4489, 0.311, 0.7493], ["N", 0.8266, 0.0116, 0.8147], ["O", 0.7967, 0.6255, 0.8088], ["O", 0.9767, 0.4885, 0.9613], ["O", 0.3284, 0.1492, 0.9666], ["N", 0.1812, 0.682, 0.9011], ["Si", 0.8196, 0.7563, 0.8896], ["N", 0.1762, 0.3247, 0.6235], ["Ga", 0.4176, 0.1872, 0.8901], ["Si", 0.5122, 0.4495, 0.6835], ["Si", 0.9821, 0.1988, 0.878], ["O", 0.2639, 0.0836, 0.7174], ["O", 0.6087, 0.9177, 0.7762], ["O", 0.0135, 0.6252, 0.7081], ["Si", 0.8174, 0.3351, 0.9478], ["O", 0.0144, 0.5691, 0.8521], ["O", 0.5207, 0.5163, 0.6186], ["O", 0.7054, 0.09, 0.682], ["O", 0.1825, 0.587, 0.7589], ["Ga", 0.5342, 0.6828, 0.6414], ["N", 0.3289, 0.0328, 0.9157], ["O", 0.8234, 0.1626, 0.8648], ["Si", 0.2766, 0.1879, 0.7434], ["O", 0.8534, 0.7587, 0.7124], ["N", 0.5087, 0.0825, 0.871], ["O", 0.0268, 0.0987, 0.8581], ["Ga", 0.0219, 0.4091, 0.7649], ["O", 0.3746, 0.028, 0.8189], ["O", 0.7915, 0.9095, 0.6701], ["N", 0.3332, 0.6748, 0.9601], ["O", 0.2396, 0.1018, 0.7736], ["O", 0.4951, 0.8692, 0.7266], ["N", 0.1809, 0.8465, 0.9621], ["Ga", 0.7403, 0.4396, 0.8906], ["Si", 0.6346, 0.5853, 0.7998], ["Ga", 0.8416, 0.2011, 0.8224], ["O", 0.2529, 0.5843, 0.8402], ["Ga", 0.3336, 0.4958, 0.9476], ["O", 0.0397, 0.9298, 0.8201], ["Si", 0.8183, 0.7767, 0.6791], ["Ga", 0.3648, 0.111, 0.6851]]}, "structure_after_r2scan": {"lattice_angstrom": [[9.228, 5.328, 0.0], [-9.228, 5.328, 0.0], [0.0, 0.0, 46.783]], "sites_fractional": [["Si", 0.9991, 0.4952, 0.5859], ["Si", 0.1672, 0.8388, 0.5863], ["Si", 0.0013, 0.9976, 0.5847], ["Si", 0.1682, 0.3278, 0.5865], ["Si", 0.3335, 0.6637, 0.5862], ["Si", 0.3398, 0.173, 0.5843], ["Si", 0.5045, 0.5019, 0.5834], ["Si", 0.6666, 0.8299, 0.5851], ["Si", 0.4996, 0.9967, 0.5862], ["Si", 0.6722, 0.3318, 0.5862], ["Si", 0.8369, 0.6674, 0.5834], ["Si", 0.8332, 0.1602, 0.5904], ["C", 0.1659, 0.6675, 0.5745], ["C", 0.335, 0.002, 0.5727], ["C", 0.1681, 0.1647, 0.5719], ["C", 0.3332, 0.4975, 0.5724], ["C", 0.4989, 0.8305, 0.5721], ["C", 0.5072, 0.3356, 0.5717], ["C", 0.6695, 0.6672, 0.5705], ["C", 0.8348, 0.9997, 0.5737], ["C", 0.6696, 0.1634, 0.574], ["C", 0.8367, 0.4984, 0.5717], ["C", 0.0028, 0.8342, 0.5713], ["C", 0.0, 0.3286, 0.5739], ["Si", 0.1662, 0.667, 0.5326], ["Si", 0.3334, 0.0002, 0.5321], ["Si", 0.1667, 0.1665, 0.5318], ["Si", 0.3331, 0.4997, 0.532], ["Si", 0.4995, 0.8324, 0.5321], ["Si", 0.502, 0.3338, 0.5316], ["Si", 0.667, 0.6668, 0.5312], ["Si", 0.8334, 0.0009, 0.5325], ["Si", 0.6678, 0.1661, 0.5328], ["Si", 0.8339, 0.4993, 0.5317], ["Si", 0.0008, 0.8336, 0.5314], ["Si", 0.9992, 0.3315, 0.5328], ["C", 0.1667, 0.5, 0.5186], ["C", 0.3333, 0.8333, 0.5186], ["C", 0.1667, 1.0, 0.5186], ["C", 0.3333, 0.3333, 0.5186], ["C", 0.5, 0.6667, 0.5186], ["C", 0.5, 0.1667, 0.5186], ["C", 0.6667, 0.5, 0.5186], ["C", 0.8333, 0.8333, 0.5186], ["C", 0.6667, 1.0, 0.5186], ["C", 0.8333, 0.3333, 0.5186], ["C", 0.0, 0.6667, 0.5186], ["C", 0.0, 0.1667, 0.5186], ["Si", 0.1667, 0.5, 0.4781], ["Si", 0.3333, 0.8333, 0.4781], ["Si", 0.1667, 1.0, 0.4781], ["Si", 0.3333, 0.3333, 0.4781], ["Si", 0.5, 0.6667, 0.4781], ["Si", 0.5, 0.1667, 0.4781], ["Si", 0.6667, 0.5, 0.4781], ["Si", 0.8333, 0.8333, 0.4781], ["Si", 0.6667, 1.0, 0.4781], ["Si", 0.8333, 0.3333, 0.4781], ["Si", 0.0, 0.6667, 0.4781], ["Si", 0.0, 0.1667, 0.4781], ["C", 0.1667, 0.6667, 0.4647], ["C", 0.3333, 0.0, 0.4647], ["C", 0.1667, 0.1667, 0.4647], ["C", 0.3333, 0.5, 0.4647], ["C", 0.5, 0.8333, 0.4647], ["C", 0.5, 0.3333, 0.4647], ["C", 0.6667, 0.6667, 0.4647], ["C", 0.8333, 0.0, 0.4647], ["C", 0.6667, 0.1667, 0.4647], ["C", 0.8333, 0.5, 0.4647], ["C", 0.0, 0.8333, 0.4647], ["C", 0.0, 0.3333, 0.4647], ["Si", 0.1667, 0.6667, 0.4243], ["Si", 0.3333, 0.0, 0.4243], ["Si", 0.1667, 0.1667, 0.4243], ["Si", 0.3333, 0.5, 0.4243], ["Si", 0.5, 0.8333, 0.4243], ["Si", 0.5, 0.3333, 0.4243], ["Si", 0.6667, 0.6667, 0.4243], ["Si", 0.8333, 0.0, 0.4243], ["Si", 0.6667, 0.1667, 0.4243], ["Si", 0.8333, 0.5, 0.4243], ["Si", 0.0, 0.8333, 0.4243], ["Si", 0.0, 0.3333, 0.4243], ["C", 1.0, 0.5, 0.411], ["C", 0.1667, 0.8333, 0.411], ["C", 0.0, 0.0, 0.411], ["C", 0.1667, 0.3333, 0.411], ["C", 0.3333, 0.6667, 0.411], ["C", 0.3333, 0.1667, 0.411], ["C", 0.5, 0.5, 0.411], ["C", 0.6667, 0.8333, 0.411], ["C", 0.5, 1.0, 0.411], ["C", 0.6667, 0.3333, 0.411], ["C", 0.8333, 0.6667, 0.411], ["C", 0.8333, 0.1667, 0.411], ["Si", 1.0, 0.5, 0.3705], ["Si", 0.1667, 0.8333, 0.3705], ["Si", 0.0, 0.0, 0.3705], ["Si", 0.1667, 0.3333, 0.3705], ["Si", 0.3333, 0.6667, 0.3705], ["Si", 0.3333, 0.1667, 0.3705], ["Si", 0.5, 0.5, 0.3705], ["Si", 0.6667, 0.8333, 0.3705], ["Si", 0.5, 1.0, 0.3705], ["Si", 0.6667, 0.3333, 0.3705], ["Si", 0.8333, 0.6667, 0.3705], ["Si", 0.8333, 0.1667, 0.3705], ["C", 0.1667, 0.6667, 0.357], ["C", 0.3333, 0.0, 0.357], ["C", 0.1667, 0.1667, 0.357], ["C", 0.3333, 0.5, 0.357], ["C", 0.5, 0.8333, 0.357], ["C", 0.5, 0.3333, 0.357], ["C", 0.6667, 0.6667, 0.357], ["C", 0.8333, 0.0, 0.357], ["C", 0.6667, 0.1667, 0.357], ["C", 0.8333, 0.5, 0.357], ["C", 0.0, 0.8333, 0.357], ["C", 0.0, 0.3333, 0.357], ["H", 0.1667, 0.6667, 0.3341], ["H", 0.3333, 0.0, 0.3341], ["H", 0.1667, 0.1667, 0.3341], ["H", 0.3333, 0.5, 0.3341], ["H", 0.5, 0.8333, 0.3341], ["H", 0.5, 0.3333, 0.3341], ["H", 0.6667, 0.6667, 0.3341], ["H", 0.8333, 0.0, 0.3341], ["H", 0.6667, 0.1667, 0.3341], ["H", 0.8333, 0.5, 0.3341], ["H", 0.0, 0.8333, 0.3341], ["H", 0.0, 0.3333, 0.3341], ["Si", 0.9932, 0.4965, 0.9992], ["Si", 0.1633, 0.8326, 0.9993], ["Si", 0.9986, 0.0024, 0.0011], ["Si", 0.1659, 0.3345, 0.9999], ["Si", 0.3311, 0.6671, 0.9987], ["Si", 0.3306, 0.165, 0.0011], ["Si", 0.4994, 0.5018, 0.9994], ["Si", 0.665, 0.8339, 0.0], ["Si", 0.4935, 0.9998, 0.0007], ["Si", 0.6656, 0.3342, 0.0005], ["Si", 0.8308, 0.6684, 0.9996], ["Si", 0.8302, 0.1685, 0.0006], ["C", 0.1616, 0.6634, 0.0119], ["C", 0.3291, 0.9983, 0.0146], ["C", 0.1655, 0.1679, 0.0137], ["C", 0.3319, 0.5019, 0.0132], ["C", 0.4967, 0.8338, 0.0128], ["C", 0.4988, 0.3335, 0.0128], ["C", 0.6651, 0.667, 0.0138], ["C", 0.8319, 0.0029, 0.0136], ["C", 0.663, 0.1654, 0.0133], ["C", 0.8317, 0.5012, 0.0132], ["C", 0.9988, 0.8349, 0.0132], ["C", 0.9971, 0.3337, 0.0133], ["Si", 0.1653, 0.6654, 0.0532], ["Si", 0.3322, 0.9993, 0.0542], ["Si", 0.1665, 0.1667, 0.0539], ["Si", 0.3332, 0.5007, 0.0534], ["Si", 0.4992, 0.8329, 0.0535], ["Si", 0.5001, 0.3336, 0.0535], ["Si", 0.6663, 0.6665, 0.0536], ["Si", 0.833, 0.0007, 0.0539], ["Si", 0.6659, 0.1659, 0.0539], ["Si", 0.8333, 0.5006, 0.0536], ["Si", 0.0, 0.8338, 0.0536], ["Si", 0.9996, 0.3337, 0.0537], ["C", 0.1667, 0.5, 0.0672], ["C", 0.3333, 0.8333, 0.0672], ["C", 0.1667, 1.0, 0.0672], ["C", 0.3333, 0.3333, 0.0672], ["C", 0.5, 0.6667, 0.0672], ["C", 0.5, 0.1667, 0.0672], ["C", 0.6667, 0.5, 0.0672], ["C", 0.8333, 0.8333, 0.0672], ["C", 0.6667, 1.0, 0.0672], ["C", 0.8333, 0.3333, 0.0672], ["C", 0.0, 0.6667, 0.0672], ["C", 0.0, 0.1667, 0.0672], ["Si", 0.1667, 0.5, 0.1076], ["Si", 0.3333, 0.8333, 0.1076], ["Si", 0.1667, 1.0, 0.1076], ["Si", 0.3333, 0.3333, 0.1076], ["Si", 0.5, 0.6667, 0.1076], ["Si", 0.5, 0.1667, 0.1076], ["Si", 0.6667, 0.5, 0.1076], ["Si", 0.8333, 0.8333, 0.1076], ["Si", 0.6667, 1.0, 0.1076], ["Si", 0.8333, 0.3333, 0.1076], ["Si", 0.0, 0.6667, 0.1076], ["Si", 0.0, 0.1667, 0.1076], ["C", 0.1667, 0.6667, 0.1211], ["C", 0.3333, 0.0, 0.1211], ["C", 0.1667, 0.1667, 0.1211], ["C", 0.3333, 0.5, 0.1211], ["C", 0.5, 0.8333, 0.1211], ["C", 0.5, 0.3333, 0.1211], ["C", 0.6667, 0.6667, 0.1211], ["C", 0.8333, 0.0, 0.1211], ["C", 0.6667, 0.1667, 0.1211], ["C", 0.8333, 0.5, 0.1211], ["C", 0.0, 0.8333, 0.1211], ["C", 0.0, 0.3333, 0.1211], ["Si", 0.1667, 0.6667, 0.1615], ["Si", 0.3333, 0.0, 0.1615], ["Si", 0.1667, 0.1667, 0.1615], ["Si", 0.3333, 0.5, 0.1615], ["Si", 0.5, 0.8333, 0.1615], ["Si", 0.5, 0.3333, 0.1615], ["Si", 0.6667, 0.6667, 0.1615], ["Si", 0.8333, 0.0, 0.1615], ["Si", 0.6667, 0.1667, 0.1615], ["Si", 0.8333, 0.5, 0.1615], ["Si", 0.0, 0.8333, 0.1615], ["Si", 0.0, 0.3333, 0.1615], ["C", 1.0, 0.5, 0.1748], ["C", 0.1667, 0.8333, 0.1748], ["C", 0.0, 0.0, 0.1748], ["C", 0.1667, 0.3333, 0.1748], ["C", 0.3333, 0.6667, 0.1748], ["C", 0.3333, 0.1667, 0.1748], ["C", 0.5, 0.5, 0.1748], ["C", 0.6667, 0.8333, 0.1748], ["C", 0.5, 1.0, 0.1748], ["C", 0.6667, 0.3333, 0.1748], ["C", 0.8333, 0.6667, 0.1748], ["C", 0.8333, 0.1667, 0.1748], ["Si", 1.0, 0.5, 0.2153], ["Si", 0.1667, 0.8333, 0.2153], ["Si", 0.0, 0.0, 0.2153], ["Si", 0.1667, 0.3333, 0.2153], ["Si", 0.3333, 0.6667, 0.2153], ["Si", 0.3333, 0.1667, 0.2153], ["Si", 0.5, 0.5, 0.2153], ["Si", 0.6667, 0.8333, 0.2153], ["Si", 0.5, 1.0, 0.2153], ["Si", 0.6667, 0.3333, 0.2153], ["Si", 0.8333, 0.6667, 0.2153], ["Si", 0.8333, 0.1667, 0.2153], ["C", 0.1667, 0.6667, 0.2288], ["C", 0.3333, 0.0, 0.2288], ["C", 0.1667, 0.1667, 0.2288], ["C", 0.3333, 0.5, 0.2288], ["C", 0.5, 0.8333, 0.2288], ["C", 0.5, 0.3333, 0.2288], ["C", 0.6667, 0.6667, 0.2288], ["C", 0.8333, 0.0, 0.2288], ["C", 0.6667, 0.1667, 0.2288], ["C", 0.8333, 0.5, 0.2288], ["C", 0.0, 0.8333, 0.2288], ["C", 0.0, 0.3333, 0.2288], ["H", 0.1667, 0.6667, 0.2516], ["H", 0.3333, 0.0, 0.2516], ["H", 0.1667, 0.1667, 0.2516], ["H", 0.3333, 0.5, 0.2516], ["H", 0.5, 0.8333, 0.2516], ["H", 0.5, 0.3333, 0.2516], ["H", 0.6667, 0.6667, 0.2516], ["H", 0.8333, 0.0, 0.2516], ["H", 0.6667, 0.1667, 0.2516], ["H", 0.8333, 0.5, 0.2516], ["H", 0.0, 0.8333, 0.2516], ["H", 0.0, 0.3333, 0.2516], ["N", 0.0104, 0.7139, 0.7593], ["O", 0.1994, 0.0859, 0.6591], ["Ga", 0.3789, 0.8341, 0.6432], ["O", 0.1472, 0.4929, 0.679], ["Ga", 0.4446, 0.659, 0.8371], ["Ga", 0.6682, 0.0961, 0.8953], ["Si", 0.3224, 0.003, 0.9508], ["O", 0.8411, 0.1962, 0.9637], ["O", 0.3209, 0.8458, 0.7684], ["O", 0.488, 0.9873, 0.6205], ["Ga", 0.1745, 0.482, 0.6409], ["Si", 0.1598, 0.7004, 0.7694], ["N", 0.5191, 0.8632, 0.8339], ["Ga", 0.214, 0.5186, 0.887], ["Si", 0.4951, 0.9188, 0.7565], ["O", 0.6455, 0.6472, 0.8998], ["Ga", 0.9662, 0.7407, 0.7976], ["Si", 0.0508, 0.6781, 0.8776], ["N", 0.9864, 0.3668, 0.8056], ["Ga", 0.8243, 0.8276, 0.9483], ["N", 0.7398, 0.471, 0.729], ["Si", 0.2656, 0.2518, 0.6411], ["Si", 0.493, 0.5006, 0.8949], ["N", 0.3505, 0.5029, 0.9084], ["Si", 0.4857, 0.3547, 0.8441], ["Si", 0.5776, 0.4574, 0.74], ["O", 0.5307, 0.0858, 0.7577], ["N", 0.3347, 0.2, 0.8551], ["N", 0.882, 0.6244, 0.8905], ["Ga", 0.3886, 0.0621, 0.782], ["Ga", 0.7073, 0.3411, 0.6987], ["O", 0.9871, 0.007, 0.9654], ["O", 0.6212, 0.571, 0.7654], ["O", 0.1678, 0.2345, 0.7373], ["O", 0.356, 0.3769, 0.6656], ["O", 0.0861, 0.3481, 0.872], ["O", 0.5009, 0.5024, 0.7145], ["Si", 0.9026, 0.6392, 0.7289], ["Ga", 0.5186, 0.8309, 0.9445], ["O", 0.8934, 0.8668, 0.9126], ["O", 0.9931, 0.4686, 0.6226], ["O", 0.9734, 0.8139, 0.6643], ["Ga", 0.217, 0.0097, 0.8426], ["N", 0.8318, 0.1689, 0.6296], ["Ga", 0.3726, 0.8929, 0.8957], ["O", 0.6483, 0.1415, 0.8176], ["O", 0.8208, 0.8067, 0.858], ["O", 0.3786, 0.942, 0.6756], ["N", 0.5283, 0.2907, 0.6833], ["O", 0.8427, 0.6702, 0.6178], ["N", 0.8591, 0.3847, 0.6738], ["N", 0.6729, 0.8441, 0.964], ["O", 0.9889, 0.1659, 0.6768], ["O", 0.6639, 0.8253, 0.6194], ["O", 0.4665, 0.4923, 0.8592], ["Si", 0.0817, 0.9293, 0.6416], ["Si", 0.642, 0.868, 0.8089], ["Ga", 0.1651, 0.6751, 0.9434], ["N", 0.7705, 0.2941, 0.913], ["Si", 0.8266, 0.0732, 0.6629], ["O", 0.1147, 0.6714, 0.8048], ["Si", 0.0055, 0.4642, 0.6972], ["O", 0.6876, 0.3323, 0.9658], ["Ga", 0.534, 0.9209, 0.6918], ["O", 0.1652, 0.8609, 0.6227], ["O", 0.1525, 0.8427, 0.865], ["O", 0.8367, 0.679, 0.9652], ["O", 0.6388, 0.376, 0.8559], ["N", 0.9668, 0.3437, 0.7262], ["O", 0.4807, 0.7691, 0.6677], ["Ga", 0.0439, 0.235, 0.7121], ["O", 0.4722, 0.9975, 0.965], ["O", 0.524, 0.3687, 0.9045], ["Si", 0.8339, 0.3317, 0.6389], ["N", 0.6977, 0.3485, 0.6231], ["N", 0.5449, 0.9001, 0.9084], ["N", 0.589, 0.6887, 0.8119], ["O", 0.0085, 0.9922, 0.6199], ["Ga", 0.6928, 0.5146, 0.6348], ["O", 0.4921, 0.501, 0.965], ["Si", 0.9145, 0.9461, 0.8378], ["N", 0.3279, 0.6537, 0.6237], ["Si", 0.5158, 0.0208, 0.8369], ["O", 0.9541, 0.1425, 0.9115], ["N", 0.1653, 0.3354, 0.9635], ["O", 0.5099, 0.4028, 0.8105], ["Si", 0.0884, 0.5262, 0.8256], ["N", 0.6564, 0.6035, 0.6672], ["O", 0.3517, 0.2053, 0.6188], ["Ga", 0.0185, 0.1765, 0.9469], ["O", 0.4476, 0.2972, 0.7484], ["N", 0.8208, 0.9932, 0.8153], ["O", 0.7927, 0.6059, 0.809], ["O", 0.9752, 0.4832, 0.9614], ["O", 0.326, 0.142, 0.9664], ["N", 0.1766, 0.6678, 0.9015], ["Si", 0.8146, 0.7397, 0.8899], ["N", 0.1744, 0.3205, 0.6237], ["Ga", 0.4131, 0.1711, 0.8898], ["Si", 0.5103, 0.4418, 0.6836], ["Si", 0.9775, 0.1824, 0.8784], ["O", 0.2654, 0.0671, 0.7172], ["O", 0.6024, 0.8977, 0.7769], ["O", 0.0125, 0.6124, 0.7085], ["Si", 0.8154, 0.3275, 0.9479], ["O", 0.0099, 0.5514, 0.8527], ["O", 0.5208, 0.5126, 0.6188], ["O", 0.7025, 0.0812, 0.6821], ["O", 0.1777, 0.5678, 0.7597], ["Ga", 0.5344, 0.6765, 0.6413], ["N", 0.325, 0.0193, 0.9158], ["O", 0.8199, 0.1487, 0.8651], ["Si", 0.2769, 0.1716, 0.743], ["O", 0.8531, 0.748, 0.7127], ["N", 0.5038, 0.0659, 0.8711], ["O", 0.0208, 0.0809, 0.8586], ["Ga", 0.0169, 0.3909, 0.7653], ["O", 0.3663, 0.0035, 0.8193], ["O", 0.7901, 0.9022, 0.6709], ["N", 0.331, 0.6678, 0.9604], ["O", 0.2386, 0.0849, 0.7732], ["O", 0.4962, 0.8523, 0.7266], ["N", 0.1805, 0.8393, 0.9625], ["Ga", 0.7348, 0.4235, 0.8907], ["Si", 0.631, 0.5671, 0.8], ["Ga", 0.8352, 0.1821, 0.8229], ["O", 0.2469, 0.5663, 0.8403], ["Ga", 0.3322, 0.4902, 0.9479], ["O", 0.0353, 0.9132, 0.8201], ["Si", 0.8172, 0.7692, 0.6796], ["Ga", 0.3648, 0.1027, 0.6845]]}, "definitions": "The barrier for holes is the channel's valence edge less the insulator's, and that for electrons is the insulator's conduction edge less the channel's. By our own rule, the glass's valence edge passes over one filled level for every 20 anions, which in oxides usually puts it 0.2 to 0.7 eV under the highest, and with nitrogen can put it further. Its conduction edge passes over up to as many empty levels that are spread over fewer than ten atoms.", "run_times": ["r²SCAN and HSE06 on the channel's crystal (8 atoms): 8 s on 16 vCPUs (Intel Xeon).", "melt, quench and vibrations of the glass with PET-MAD, 6 runs (126 atoms): 2,041 to 3,072 s each on 4 vCPUs (AMD EPYC).", "r²SCAN relaxation of the glass in the DFT code, 6 runs (126 atoms): 145 to 223 s each on 16 vCPUs (AMD EPYC).", "levels of the glass in the DFT code, once with HSE06 and twice with dielectric-dependent PBE0, 6 runs (126 atoms): 369 to 1,123 s each on 16 vCPUs (AMD EPYC, Intel Xeon).", "melt and quench of the insulator on the channel with PET-MAD, 10 runs (299 atoms): 1,164 to 3,188 s each on 16 vCPUs (AMD EPYC).", "r²SCAN relaxation of the stack in the DFT code, 10 runs (395 atoms): 195 to 670 s each on 16 vCPUs (AMD EPYC, Intel Xeon)."]}